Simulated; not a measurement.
{"formula": "Rb2Mo2O7", "space_group": "Ama2", "property": "band gap", "method": {"name": "HSE06, without phonons or spin–orbit coupling, but for the values that name the coupling", "program": "dft"}, "notes": ["Coordinates of k are in the reciprocal axes of the conventional cell.", "The remaining notes are on the crystal's structure and ground state.", "A real form can lie above another if it is made at high pressure or temperature. DFT can also misrank two forms, as r²SCAN puts rutile above anatase, and hcp Co above bcc."], "caution": "The crystal's structure or ground state is in some doubt; see the notes after the results.", "values": {"band_gap_eV": 4.84, "gap_type": "indirect, but nearly direct", "valence_top_at": "zone-boundary point k = (0, 1, 0)", "conduction_bottom_at": "zone-boundary point k = (0, 0.5, 0.5)", "least_direct_gap_eV": 4.87, "least_direct_gap_at": "zone-boundary point k = (0, 1, 0)", "band_gap_with_spin_orbit_eV": 4.82}, "structure": {"cell": {"a": 11.918, "b": 12.881, "c": 10.267}, "sites": [["Rb", "4a", 0, 0, 0], ["Rb", "4b", 0.25, 0.0166, 0.2406], ["Rb", "4b", 0.25, 0.2486, 0.479], ["Rb", "4b", 0.25, 0.2876, 0.9991], ["Mo", "4a", 0, 0, 0.5652], ["Mo", "4b", 0.25, 0.0327, 0.7898], ["Mo", "8c", 0.0136, 0.2473, 0.7323], ["O", "4b", 0.25, 0.024, 0.9608], ["O", "4b", 0.25, 0.1621, 0.7414], ["O", "8c", 0.0317, 0.1421, 0.6085], ["O", "8c", 0.0383, 0.2053, 0.891], ["O", "8c", 0.1014, 0.3498, 0.6878], ["O", "8c", 0.1113, 0.4814, 0.9619], ["O", "8c", 0.1237, 0.2068, 0.2261], ["O", "8c", 0.1238, 0.4719, 0.2329]], "relaxed_in": "r²SCAN", "starting_structure": "a measured one from the Crystallography Open Database"}, "ground_state": {"method": "r²SCAN", "program": "dft", "energy_above_hull_meV_per_atom": 6, "band_gap_eV": 3.77, "magnetic_order": "none"}, "notes_on_the_results": {"notes": ["The gap with spin–orbit coupling is HSE06's, less the 0.02 eV that the coupling takes from the gap in r²SCAN on this structure.", "The remaining notes are on the crystal's structure and ground state.", "The crystal lies 6 meV per atom above another structure of this formula, one built by analogy with a form of K₂Mo₂O₇, in space group P-1."], "on_the_method": {"known_error": "In our tests on 35 oxides of early transition metals to which it gave over 4 eV, HSE06's gap was always wider than the measured one, mostly an edge of absorption, by 1.0 eV on average."}}, "run_times": {"this_property": ["HSE06 single point with band energies (44 atoms, 8 k-points, bands at 3 k-points): 30 s on 32 vCPUs (AMD EPYC).", "r²SCAN+SOC single point with band energies (44 atoms, 16 k-points, with a search for the band edges over many further k-points): 5.5 min on 16 vCPUs (AMD EPYC).", "Together these used 1.7 vCPU-hours.", "Of these, the runs added for a study of the band edges with spin–orbit coupling (methods run: r²SCAN+SOC) used 89 vCPU-minutes.", "A calculation may also rest on runs that weren't added for it."]}}